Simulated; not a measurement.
{"formula": "C17H15ClO5", "space_group": "P-1", "property": "electric field gradients and quadrupole couplings", "method": {"name": "r²SCAN+rVV10", "program": "dft", "known_error": "In our tests on 74 crystals, 83 quadrupole couplings of various elements lay typically 10% from the measured ones, and within 25% four times in five, though small ones can be far off."}, "notes": ["The gradients are for atoms at rest. Vzz is the tensor's principal value of largest size. A coupling is the size of eQVzz/h, for the isotope's tabulated quadrupole moment Q (Stone, IAEA, INDC(NDS)-0833, 2021). A site's number counts its element's sites in the structure's order.", "Our tests had no ²H. Where water or a CH₃, NH₃ or NH₄ group turns, a measured coupling is an average, and can be far smaller.", "The remaining notes are on the crystal's structure and ground state.", "In a crystal of molecules, the gap in r²SCAN+rVV10 was typically 35 to 45% narrower than by G₀W₀ in our tests."], "caution": "Some of these results are doubtful; see the notes after them.", "values": {"sites": {"C1": {"Vzz_1e21_V_per_m2": -3.19, "asymmetry": 0.17}, "C2": {"Vzz_1e21_V_per_m2": 2.95, "asymmetry": 0.08}, "C3": {"Vzz_1e21_V_per_m2": 2.05, "asymmetry": 0.3}, "C4": {"Vzz_1e21_V_per_m2": 4.18, "asymmetry": 0.12}, "C5": {"Vzz_1e21_V_per_m2": -1.45, "asymmetry": 0.96}, "C6": {"Vzz_1e21_V_per_m2": 4.82, "asymmetry": 0.18}, "C7": {"Vzz_1e21_V_per_m2": -3.54, "asymmetry": 0.78}, "C8": {"Vzz_1e21_V_per_m2": -2.89, "asymmetry": 0.39}, "C9": {"Vzz_1e21_V_per_m2": 3.21, "asymmetry": 0.03}, "C10": {"Vzz_1e21_V_per_m2": 4.83, "asymmetry": 0.11}, "C11": {"Vzz_1e21_V_per_m2": 2.24, "asymmetry": 0.25}, "C12": {"Vzz_1e21_V_per_m2": 2.13, "asymmetry": 0.41}, "C13": {"Vzz_1e21_V_per_m2": 2.76, "asymmetry": 0.32}, "C14": {"Vzz_1e21_V_per_m2": 3.59, "asymmetry": 0.08}, "C15": {"Vzz_1e21_V_per_m2": -3.88, "asymmetry": 0.47}, "C16": {"Vzz_1e21_V_per_m2": 2.89, "asymmetry": 0.3}, "C17": {"Vzz_1e21_V_per_m2": 4.47, "asymmetry": 0.03}, "H1": {"Vzz_1e21_V_per_m2": 2.68, "asymmetry": 0.1, "isotope": "2H", "quadrupole_coupling_size_MHz": 0.185, "highest_NQR_line_MHz": 0.144}, "H2": {"Vzz_1e21_V_per_m2": 2.93, "asymmetry": 0.06, "isotope": "2H", "quadrupole_coupling_size_MHz": 0.202, "highest_NQR_line_MHz": 0.155}, "H3": {"Vzz_1e21_V_per_m2": 2.85, "asymmetry": 0.07, "isotope": "2H", "quadrupole_coupling_size_MHz": 0.197, "highest_NQR_line_MHz": 0.151}, "H4": {"Vzz_1e21_V_per_m2": 2.65, "asymmetry": 0.1, "isotope": "2H", "quadrupole_coupling_size_MHz": 0.183, "highest_NQR_line_MHz": 0.142}, "H5": {"Vzz_1e21_V_per_m2": 2.72, "asymmetry": 0.11, "isotope": "2H", "quadrupole_coupling_size_MHz": 0.188, "highest_NQR_line_MHz": 0.146}, "H6": {"Vzz_1e21_V_per_m2": 2.69, "asymmetry": 0.09, "isotope": "2H", "quadrupole_coupling_size_MHz": 0.186, "highest_NQR_line_MHz": 0.143}, "H7": {"Vzz_1e21_V_per_m2": 2.89, "asymmetry": 0.09, "isotope": "2H", "quadrupole_coupling_size_MHz": 0.2, "highest_NQR_line_MHz": 0.154}, "H8": {"Vzz_1e21_V_per_m2": 2.75, "asymmetry": 0.07, "isotope": "2H", "quadrupole_coupling_size_MHz": 0.19, "highest_NQR_line_MHz": 0.146}, "H9": {"Vzz_1e21_V_per_m2": 2.7, "asymmetry": 0.09, "isotope": "2H", "quadrupole_coupling_size_MHz": 0.186, "highest_NQR_line_MHz": 0.144}, "H10": {"Vzz_1e21_V_per_m2": 2.78, "asymmetry": 0.07, "isotope": "2H", "quadrupole_coupling_size_MHz": 0.192, "highest_NQR_line_MHz": 0.147}, "H11": {"Vzz_1e21_V_per_m2": 2.94, "asymmetry": 0.03, "isotope": "2H", "quadrupole_coupling_size_MHz": 0.203, "highest_NQR_line_MHz": 0.154}, "H12": {"Vzz_1e21_V_per_m2": 2.76, "asymmetry": 0.09, "isotope": "2H", "quadrupole_coupling_size_MHz": 0.191, "highest_NQR_line_MHz": 0.147}, "H13": {"Vzz_1e21_V_per_m2": 2.78, "asymmetry": 0.09, "isotope": "2H", "quadrupole_coupling_size_MHz": 0.192, "highest_NQR_line_MHz": 0.149}, "H14": {"Vzz_1e21_V_per_m2": 2.87, "asymmetry": 0.05, "isotope": "2H", "quadrupole_coupling_size_MHz": 0.198, "highest_NQR_line_MHz": 0.151}, "H15": {"Vzz_1e21_V_per_m2": 2.66, "asymmetry": 0.09, "isotope": "2H", "quadrupole_coupling_size_MHz": 0.184, "highest_NQR_line_MHz": 0.142}, "O1": {"Vzz_1e21_V_per_m2": 17.1, "asymmetry": 0.56, "isotope": "17O", "quadrupole_coupling_size_MHz": 10.6, "highest_NQR_line_MHz": 3.01}, "O2": {"Vzz_1e21_V_per_m2": 16.4, "asymmetry": 0.45, "isotope": "17O", "quadrupole_coupling_size_MHz": 10.2, "highest_NQR_line_MHz": 2.94}, "O3": {"Vzz_1e21_V_per_m2": -17.9, "asymmetry": 0.3, "isotope": "17O", "quadrupole_coupling_size_MHz": 11.1, "highest_NQR_line_MHz": 3.27}, "O4": {"Vzz_1e21_V_per_m2": 17.7, "asymmetry": 0.67, "isotope": "17O", "quadrupole_coupling_size_MHz": 10.9, "highest_NQR_line_MHz": 3.05}, "O5": {"Vzz_1e21_V_per_m2": -14.3, "asymmetry": 0.07, "isotope": "17O", "quadrupole_coupling_size_MHz": 8.86, "highest_NQR_line_MHz": 2.66}, "Cl": {"Vzz_1e21_V_per_m2": 34.3, "asymmetry": 0.18, "Vzz_axis": "towards a neighbouring C", "isotope": "35Cl", "quadrupole_coupling_size_MHz": 67.8, "highest_NQR_line_MHz": 34.1}}}, "structure": {"cell": {"a": 8.035, "b": 8.916, "c": 10.522, "alpha": 85.33, "beta": 75.86, "gamma": 82.36}, "sites": [["C", "2i", 0.021, 0.2086, 0.3982], ["C", "2i", 0.0338, 0.9899, 0.7228], ["C", "2i", 0.0881, 0.8919, 0.6208], ["C", "2i", 0.0976, 0.7365, 0.9644], ["C", "2i", 0.1289, 0.0119, 0.1927], ["C", "2i", 0.1882, 0.6818, 0.4227], ["C", "2i", 0.1836, 0.9147, 0.0797], ["C", "2i", 0.189, 0.2083, 0.3147], ["C", "2i", 0.175, 0.489, 0.7852], ["C", "2i", 0.1978, 0.5887, 0.998], ["C", "2i", 0.2418, 0.111, 0.2123], ["C", "2i", 0.2443, 0.4749, 0.8961], ["C", "2i", 0.2294, 0.384, 0.6888], ["C", "2i", 0.3671, 0.3521, 0.9103], ["C", "2i", 0.3543, 0.2652, 0.7055], ["C", "2i", 0.4225, 0.2461, 0.8158], ["C", "2i", 0.4595, 0.3033, 0.2743], ["H", "2i", 0.0252, 0.2835, 0.0544], ["H", "2i", 0.1193, 0.0671, 0.7378], ["H", "2i", 0.0772, 0.5813, 0.7727], ["H", "2i", 0.1729, 0.7896, 0.8753], ["H", "2i", 0.1921, 0.5966, 0.3535], ["H", "2i", 0.2099, 0.7911, 0.3704], ["H", "2i", 0.215, 0.8946, 0.5559], ["H", "2i", 0.1761, 0.3924, 0.603], ["H", "2i", 0.2869, 0.6484, 0.4785], ["H", "2i", 0.3683, 0.1107, 0.1457], ["H", "2i", 0.4217, 0.3419, 0.9952], ["H", "2i", 0.4687, 0.3428, 0.1722], ["H", "2i", 0.4836, 0.6195, 0.6781], ["H", "2i", 0.5165, 0.1507, 0.8278], ["H", "2i", 0.4727, 0.8112, 0.7211], ["O", "2i", 0.0195, 0.6894, 0.5085], ["O", "2i", 0.0551, 0.836, 0.0685], ["O", "2i", 0.2416, 0.5672, 0.1015], ["O", "2i", 0.2841, 0.3081, 0.3445], ["O", "2i", 0.324, 0.9058, 0.0026], ["Cl", "2i", 0.4287, 0.135, 0.5849]], "relaxed_in": "r²SCAN+rVV10", "starting_structure": "a measured one from the Crystallography Open Database"}, "ground_state": {"method": "r²SCAN+rVV10", "program": "dft", "energy_above_hull_meV_per_atom": 249, "magnetic_order": "none"}, "notes_on_the_results": {"notes": ["By Löwdin's projections, Cl's p orbital along the axis of Vzz holds 1.28 electrons, and the two across it 1.93 each on average. These counts move charge from anions to cations, so they compare only between sites with like neighbours, and to about 0.03 electron. In our tests such counts followed large changes of a gradient, but not always those of about 10%.", "Where the asymmetry is near 1, Vzz's sign and axis say little.", "The remaining notes are on the crystal's structure and ground state.", "Its volume ends 8% smaller than in the measured structure from which it began. The calculation leaves out thermal and zero-point expansion."]}, "run_times": {"this_property": ["r²SCAN+rVV10 single point with electric field gradients (76 atoms, 60 k-points): 48 s on 16 vCPUs (Intel Xeon).", "r²SCAN+rVV10 single point (76 atoms, 60 k-points): 58 s on 16 vCPUs (Intel Xeon).", "Together these used 28 vCPU-minutes."]}}